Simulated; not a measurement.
{"material": "amorphous SiO₂/largely crystalline HfO₂ with an oxide layer of U", "family": "dipole layers between amorphous silica and largely crystalline hafnia", "design": {"dopant": "U", "codopant": null, "share": 50}, "added_cations_1e14_per_cm2": {"U": 7.26}, "method": "Learned potentials made this structure. NEP89 quenched the two films, and PET-MAD relaxed them, and then, with every mass set to 25 u, melted the middle of the stack at 5000 K, held it at 3200 K for 4.5 ps, cooled it to 1400 K in 9 ps and then to 100 K, and relaxed it. r²SCAN at 500 eV (PAW, Γ point, dipole correction) then relaxed it for up to 12 steps, towards 0.12 eV/Å. Atoms tagged 0 stayed where the potentials put them, and those tagged 2 moved as one body. The undoped stacks' and crystalline oxides' values were calculated beforehand in the DFT code, with the same PAW files. A threshold shift is the vacuum step of a blank, which is the same stack with a layer of HfO₂, less this stack's.", "check_against_measurements": "This method missed its check: for six elements, differences between mean shifts were 0.32 V off, where 0.25 was allowed and predicting no change gives 0.44. That supports a large change's direction, and not its size. The other quantities are unchecked. No measured shift was compared for U.", "limits": "There is no silicon channel, gate metal or fixed charge, and the layer was put at the interface by hand. The potentials have no explicit long-range electrostatics. PET-MAD's energies favour large dipoles more than r²SCAN's do, so it probably exaggerates differences between layers. The slab's free faces can set its gap. The melt's height is fixed by an assumed volume for each oxide, which the added thickness mostly repeats.", "note": "This is one small glass. Its step scatters from glass to glass by 0.6 to 1.2 V, depending on the layer, so only the mean of many is a prediction. A state's shares are as the DFT code divides it among the atoms, and another division would give other shares.", "zero_of_the_shifts": "The blank only adds HfO₂ to HfO₂, which should shift nothing, yet its vacuum step lies 0.26 ± 0.05 V from that of the stack with no layer, for an unknown cause. So the zero of these shifts is unsure by about that much, and those from the blank were mostly more negative than the measured ones.", "threshold_shift_of_all_cells_V": {"mean": -0.264, "standard_error": 0.067, "cells": 119, "mean_from_the_stack_with_no_layer": -0.005}, "r2SCAN": {"vacuum_step_hafnia_less_silica_eV": -0.718, "slab_gap_eV": 1.476, "highest_filled_state_shares": {"O": 0.96, "Si": 0.0, "Hf": 0.04, "U": 0.0}, "lowest_empty_state_shares": {"O": 0.09, "Si": 0.0, "Hf": 0.0, "U": 0.91}, "threshold_shift_V": -0.677, "largest_force_left_eV_per_angstrom": 0.186, "dopants": {"U": {"effective_coordination_number": 4.55, "oxygen_bond_angstrom": 2.016, "share_of_its_oxygens_on_Si": 0.21, "share_of_its_oxygens_on_Hf": 0.47}}, "Si_O_Si_bridges": 44, "oxygens_on_one_Si": 8, "O_O_bonds": 0}, "structure_from_the_learned_potentials": {"cell_angstrom": [10.5, 10.5, 31.0], "elements": "O O Si O Si O O O O O Si Si O O O O O O O Si O O Si O O O O O Si O O O O Si O Si O Si O O Si O O O Si O O O Si O Si Si Si Si Si O O O O O O O O O Si Si Si Si O Si O Si O O O Hf O O O O O O O Hf Hf O O O O O Hf Hf O O O O O O Hf Hf O O Hf O Hf O O Hf Hf O Hf Hf O O Hf O Hf O O Hf O O O O O O Hf O Hf O O Hf O O O Hf O Hf Hf O O Hf Hf O O O U O O U U O O O O U O O O O U O O O O U U O O U O O O O O O", "tags": "11101100100001111100010011001010101110101001101101000000001100000111111121221212111222211121221111211111122112211222122221212222112211121122211211111111111111111111111111111111", "positions_angstrom": [[2.173, 1.648, 10.294], [10.246, 4.638, 9.639], [1.298, 0.679, 9.383], [2.556, 7.418, 8.818], [8.424, 7.967, 14.658], [8.679, 9.379, 13.848], [2.048, 0.667, 7.991], [3.734, 3.728, 6.058], [1.328, 9.639, 9.934], [0.396, 8.59, 7.774], [4.088, 7.032, 8.468], [5.14, 9.681, 6.939], [4.251, 5.845, 7.38], [0.016, 3.544, 17.742], [4.51, 0.572, 11.16], [6.945, 4.334, 10.026], [0.232, 7.277, 9.992], [0.399, 5.671, 12.001], [7.866, 5.01, 7.669], [4.957, 4.532, 6.742], [5.914, 10.472, 8.14], [8.233, 10.478, 9.423], [1.022, 4.642, 8.632], [4.654, 8.32, 7.678], [8.201, 1.446, 13.16], [6.246, 9.122, 10.321], [7.579, 8.41, 7.969], [7.849, 2.363, 8.408], [8.735, 2.696, 12.34], [9.134, 9.117, 5.897], [7.044, 3.048, 15.979], [1.551, 3.405, 7.72], [8.526, 6.177, 10.932], [1.189, 8.236, 9.122], [6.334, 10.156, 12.824], [10.077, 5.959, 10.605], [4.549, 8.366, 11.978], [7.139, 3.821, 8.488], [3.986, 3.376, 10.946], [9.204, 5.132, 5.526], [3.606, 4.962, 10.568], [6.347, 9.361, 5.864], [3.873, 10.435, 6.266], [2.256, 4.913, 9.668], [5.387, 9.726, 11.588], [7.524, 7.031, 5.782], [6.146, 6.102, 12.008], [10.351, 1.326, 9.076], [2.306, 0.413, 6.408], [3.539, 5.765, 11.995], [7.704, 5.474, 6.12], [7.001, 9.549, 8.964], [0.225, 5.644, 5.913], [2.143, 3.384, 6.178], [7.676, 8.526, 6.344], [5.615, 3.677, 7.959], [6.231, 4.824, 5.714], [2.024, 1.841, 5.674], [4.559, 6.118, 9.771], [8.706, 2.234, 10.814], [0.423, 7.21, 5.457], [0.58, 5.734, 7.507], [1.295, 9.807, 5.742], [1.266, 4.502, 5.349], [0.193, 8.676, 6.182], [4.744, 6.815, 12.48], [7.304, 5.186, 11.356], [8.788, 1.482, 9.417], [7.86, 4.1, 12.462], [7.589, 0.089, 13.782], [2.69, 1.628, 12.738], [3.421, 1.825, 11.305], [9.17, 6.852, 23.817], [2.151, 0.038, 15.512], [7.421, 9.604, 25.59], [5.673, 8.316, 25.21], [10.314, 8.317, 21.558], [2.175, 4.332, 23.627], [3.788, 0.072, 22.041], [3.924, 1.922, 25.649], [10.388, 1.903, 15.354], [7.486, 0.156, 22.022], [7.328, 6.138, 21.864], [9.177, 3.073, 25.215], [0.422, 0.488, 24.116], [5.678, 4.324, 23.63], [0.426, 1.922, 25.644], [5.669, 8.223, 20.726], [0.493, 0.52, 22.025], [7.098, 8.882, 17.762], [9.171, 8.316, 25.209], [5.554, 6.236, 20.792], [3.918, 9.606, 25.584], [7.422, 7.164, 25.637], [3.689, 2.873, 21.595], [8.137, 4.903, 17.451], [4.024, 5.694, 21.922], [5.242, 2.639, 17.814], [7.422, 5.733, 24.11], [6.288, 4.414, 17.362], [5.672, 1.058, 20.191], [0.684, 1.173, 18.26], [9.321, 10.081, 21.502], [2.008, 3.771, 14.376], [1.78, 8.74, 21.629], [3.92, 7.166, 25.636], [3.922, 4.361, 25.582], [2.236, 4.689, 21.281], [2.317, 1.444, 21.228], [0.418, 9.607, 25.581], [3.921, 5.735, 24.11], [5.676, 1.581, 16.084], [9.332, 10.429, 16.849], [7.426, 1.92, 25.651], [3.923, 0.488, 24.122], [0.424, 4.363, 25.578], [1.89, 3.324, 18.464], [5.676, 9.574, 23.632], [2.173, 6.854, 23.812], [5.677, 3.07, 25.217], [2.175, 1.602, 23.828], [8.972, 10.001, 19.61], [5.672, 6.848, 23.82], [6.841, 7.999, 14.989], [2.17, 9.578, 23.626], [9.175, 4.327, 23.627], [2.175, 3.074, 25.213], [5.676, 1.599, 23.835], [5.644, 10.048, 21.415], [9.202, 7.848, 16.099], [9.173, 1.602, 23.831], [7.424, 0.485, 24.123], [10.176, 3.155, 12.872], [3.419, 7.227, 16.471], [3.094, 1.702, 19.3], [2.171, 8.318, 25.206], [0.52, 5.65, 22.041], [4.866, 2.83, 19.852], [0.422, 5.737, 24.105], [7.427, 4.36, 25.585], [9.166, 9.577, 23.63], [9.254, 6.304, 21.271], [9.755, 5.286, 18.44], [0.423, 7.167, 25.632], [4.21, 6.77, 18.999], [0.826, 8.914, 18.134], [9.159, 8.832, 17.931], [4.355, 1.949, 14.757], [1.592, 6.303, 14.615], [2.404, 6.727, 18.397], [2.122, 0.018, 17.996], [4.829, 4.605, 15.749], [8.996, 6.725, 13.789], [7.209, 0.55, 15.279], [5.996, 4.599, 19.544], [10.36, 5.081, 13.821], [1.174, 5.22, 19.464], [0.703, 6.589, 17.508], [1.234, 3.0, 20.643], [8.106, 2.025, 18.172], [2.255, 1.802, 14.784], [9.14, 7.164, 19.342], [3.364, 4.314, 19.531], [9.706, 4.484, 15.388], [2.494, 2.203, 16.801], [9.123, 2.124, 16.707], [3.24, 5.492, 15.202], [3.51, 9.285, 18.095], [4.547, 6.803, 14.074], [5.469, 8.222, 16.605], [1.975, 10.079, 20.24], [9.141, 4.728, 20.203], [2.527, 4.843, 17.107], [2.291, 7.228, 20.602], [5.993, 6.482, 17.101], [5.011, 10.023, 16.198]]}, "structure_after_r2SCAN": {"cell_angstrom": [10.5, 10.5, 31.0], "elements": "O O Si O Si O O O O O Si Si O O O O O O O Si O O Si O O O O O Si O O O O Si O Si O Si O O Si O O O Si O O O Si O Si Si Si Si Si O O O O O O O O O Si Si Si Si O Si O Si O O O Hf O O O O O O O Hf Hf O O O O O Hf Hf O O O O O O Hf Hf O O Hf O Hf O O Hf Hf O Hf Hf O O Hf O Hf O O Hf O O O O O O Hf O Hf O O Hf O O O Hf O Hf Hf O O Hf Hf O O O U O O U U O O O O U O O O O U O O O O U U O O U O O O O O O", "tags": "11101100100001111100010011001010101110101001101101000000001100000111111121221212111222211121221111211111122112211222122221212222112211121122211211111111111111111111111111111111", "positions_angstrom": [[2.172, 1.612, 10.364], [10.305, 4.634, 9.712], [1.304, 0.682, 9.397], [2.556, 7.418, 8.818], [8.427, 8.001, 14.951], [8.596, 9.355, 14.041], [2.048, 0.667, 7.991], [3.734, 3.728, 6.058], [1.331, 9.636, 9.932], [0.396, 8.59, 7.774], [4.088, 7.032, 8.468], [5.14, 9.681, 6.939], [4.251, 5.845, 7.38], [0.419, 3.736, 17.948], [4.514, 0.561, 11.165], [6.975, 4.375, 9.998], [0.213, 7.266, 9.992], [0.58, 5.8, 12.078], [7.866, 5.01, 7.669], [4.957, 4.532, 6.742], [5.914, 10.472, 8.14], [8.192, 10.508, 9.48], [1.022, 4.642, 8.632], [4.654, 8.32, 7.678], [8.304, 1.418, 13.294], [6.205, 9.073, 10.281], [7.579, 8.41, 7.969], [7.849, 2.363, 8.408], [8.616, 2.742, 12.45], [9.134, 9.117, 5.897], [7.378, 2.994, 16.31], [1.551, 3.405, 7.72], [8.637, 6.004, 11.184], [1.189, 8.236, 9.122], [6.425, 10.14, 12.717], [10.164, 5.939, 10.707], [4.543, 8.375, 12.003], [7.139, 3.821, 8.488], [4.022, 3.374, 10.886], [9.204, 5.132, 5.526], [3.632, 4.953, 10.52], [6.347, 9.361, 5.864], [3.873, 10.435, 6.266], [2.286, 4.916, 9.628], [5.394, 9.713, 11.558], [7.524, 7.031, 5.782], [6.169, 6.158, 11.918], [10.344, 1.327, 9.126], [2.306, 0.413, 6.408], [3.544, 5.771, 11.932], [7.704, 5.474, 6.12], [7.001, 9.549, 8.964], [0.225, 5.644, 5.913], [2.143, 3.384, 6.178], [7.676, 8.526, 6.344], [5.615, 3.677, 7.959], [6.231, 4.824, 5.714], [2.024, 1.841, 5.674], [4.588, 6.126, 9.752], [8.744, 2.241, 10.912], [0.423, 7.21, 5.457], [0.58, 5.734, 7.507], [1.295, 9.807, 5.742], [1.266, 4.502, 5.349], [0.193, 8.676, 6.182], [4.753, 6.799, 12.392], [7.282, 5.118, 11.395], [8.777, 1.51, 9.486], [7.474, 3.917, 12.478], [7.542, 0.084, 13.821], [2.844, 1.781, 12.816], [3.458, 1.844, 11.322], [9.436, 6.92, 24.026], [2.463, 0.241, 15.605], [7.686, 9.673, 25.799], [5.939, 8.384, 25.419], [10.593, 8.446, 21.749], [2.44, 4.4, 23.836], [3.964, 0.043, 22.19], [4.19, 1.99, 25.858], [10.619, 2.147, 15.562], [7.745, 0.187, 22.216], [7.64, 6.252, 22.078], [9.442, 3.142, 25.424], [0.688, 0.556, 24.325], [5.944, 4.392, 23.839], [0.692, 1.99, 25.853], [6.006, 8.306, 20.888], [0.804, 0.569, 22.232], [7.334, 9.238, 18.116], [9.437, 8.385, 25.418], [5.856, 6.318, 21.033], [4.183, 9.675, 25.794], [7.687, 7.233, 25.846], [3.942, 2.932, 21.825], [8.538, 4.877, 17.608], [4.275, 5.79, 22.113], [5.558, 2.849, 18.081], [7.688, 5.801, 24.319], [6.63, 4.582, 17.66], [5.938, 1.123, 20.451], [1.18, 1.329, 18.235], [9.597, 10.194, 21.717], [2.22, 3.953, 14.498], [2.079, 8.987, 21.817], [4.185, 7.235, 25.845], [4.188, 4.43, 25.791], [2.525, 4.722, 21.511], [2.578, 1.54, 21.376], [0.684, 9.676, 25.79], [4.186, 5.804, 24.319], [5.766, 1.733, 16.262], [9.452, 10.616, 17.015], [7.692, 1.988, 25.86], [4.188, 0.556, 24.331], [0.69, 4.431, 25.787], [2.287, 3.412, 18.599], [5.942, 9.643, 23.841], [2.439, 6.923, 24.021], [5.942, 3.139, 25.426], [2.441, 1.671, 24.037], [9.459, 10.19, 19.773], [5.938, 6.917, 24.029], [6.875, 8.0, 15.447], [2.435, 9.646, 23.836], [9.44, 4.396, 23.836], [2.441, 3.142, 25.422], [5.941, 1.668, 24.044], [5.892, 10.097, 21.64], [9.316, 8.01, 16.357], [9.439, 1.671, 24.04], [7.69, 0.554, 24.332], [9.923, 3.509, 13.043], [3.953, 7.432, 16.671], [3.46, 1.766, 19.472], [2.437, 8.387, 25.415], [0.818, 5.752, 22.228], [5.21, 2.922, 20.09], [0.687, 5.806, 24.314], [7.692, 4.429, 25.794], [9.432, 9.646, 23.839], [9.57, 6.472, 21.495], [10.108, 5.474, 18.609], [0.688, 7.235, 25.841], [4.507, 6.734, 19.27], [1.251, 9.188, 18.024], [9.519, 9.043, 18.119], [4.568, 2.229, 14.817], [1.947, 6.448, 14.783], [2.714, 6.913, 18.67], [2.648, 0.114, 18.13], [5.283, 4.895, 16.052], [9.084, 6.755, 14.114], [6.9, 0.48, 15.225], [6.343, 4.693, 19.826], [10.669, 5.302, 13.968], [1.54, 5.38, 19.664], [1.004, 6.822, 17.751], [1.512, 3.074, 20.758], [8.626, 2.263, 18.584], [2.494, 1.996, 14.906], [9.465, 7.388, 19.484], [3.678, 4.339, 19.76], [10.234, 4.822, 15.634], [3.027, 2.403, 16.914], [9.459, 2.376, 17.013], [3.608, 5.637, 15.42], [3.822, 9.133, 18.645], [4.674, 6.686, 14.004], [5.745, 8.454, 17.257], [2.141, 10.248, 20.324], [9.458, 4.952, 20.356], [2.885, 5.057, 17.284], [2.575, 7.497, 20.752], [6.476, 6.712, 17.741], [5.034, 10.418, 16.989]]}, "run_times": ["melt and quench of 2 cells with the learned potential PET-MAD, 64 runs (176 atoms): 2,322 to 5,152 s each on 4 vCPUs (AMD EPYC, Intel Xeon).", "r²SCAN relaxation, 127 runs (176 atoms): 468 to 9,899 s each on 16 vCPUs (AMD EPYC, Intel Xeon).", "HSE06 single point, 4 runs (176 atoms): 691 to 1,403 s each on 16 vCPUs (AMD EPYC, Intel Xeon)."]}